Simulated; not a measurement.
{"formula": "CuNiPuO6", "space_group": "P4_2nm", "property": "relaxed structure and formation energy", "method": {"name": "r²SCAN+U (U = 2.4 eV on Ni)", "program": "dft", "known_error": "On oxides and halides with a U in our tests, it missed measured formation enthalpies by 0.03 eV per atom and volumes by 1% on average."}, "notes": ["A learned potential took the relaxation's first steps, and DFT finished it. No distortion of lower symmetry was looked for, except any that an order of spins or orbitals brings, so the crystal may be unstable against one.", "The values with spin–orbit coupling rest on a further run, with no atom moved and the spins started along c. All the others leave it out. With Pa to Cm we haven't tested the coupling's effect on the formation energy against measurement, and it can differ much between functionals and between programs.", "The hull is built from a list of measured and predicted phases of these elements, in the same method. Most of those were relaxed by a learned potential and then loosely by DFT, which in a few left the potential's cell as it was.", "The energies of the metals with a U, and of O₂, F₂ and Cl₂, each have a shift that is fitted to measured formation enthalpies.", "The density takes Pu's mass number as 244.", "A label such as O1 counts that element's sites, in the structure's order.", "Our list of phases has no other structure of this formula, so none was compared.", "r²SCAN binds monovalent Cu in oxides too weakly against divalent Cu and the metal, by about 0.1 eV for each Cu atom in our test against measurement. So it makes Cu₂O unstable against CuO and Cu, though the real one is stable.", "A partly filled 5f shell has several states in r²SCAN, and a calculation can end in one that is up to 0.1 eV per atom above the lowest, with another gap and another ranking of the magnetic orders.", "The moments on plutonium are the spins alone, without the orbital moment, which opposes the spin and is usually as large or larger. The real moments on plutonium, and their order, may be quite different, or they may vanish.", "Plutonium has no stable isotope, so this crystal is radioactive.", "r²SCAN+U can choose the wrong magnetic order, or give one to a crystal that really has none."], "caution": "Some of these results are doubtful; see the notes after them.", "structure": {"cell": {"a": 4.677, "c": 9.105}, "sites": [["Cu", "2a", 0, 0, 0], ["Ni", "2a", 0, 0, 0.3315], ["Pu", "2a", 0, 0, 0.6648], ["O", "4c", 0.1925, 0.1925, 0.1642], ["O", "4c", 0.1974, 0.1974, 0.4987], ["O", "4c", 0.195, 0.195, 0.832]], "relaxed_in": "r²SCAN+U (U = 2.4 eV on Ni)", "before_relaxation": {"source": "a calculated one from the Alexandria database", "space_group": "P4_2nm", "cell": {"a": 4.846, "c": 8.968}, "sites": [["Cu", "2a", 0, 0, 0], ["Ni", "2a", 0, 0, 0.3286], ["Pu", "2a", 0, 0, 0.6638], ["O", "4c", 0.1883, 0.1883, 0.1586], ["O", "4c", 0.1877, 0.1877, 0.5013], ["O", "4c", 0.1885, 0.1885, 0.8348]]}}, "values": {"formation_energy_eV_per_atom": -1.638, "energy_above_hull_meV_per_atom": 61, "band_gap_eV": 0.0, "states_at_fermi_level_per_eV_per_atom": 0.13, "unenhanced_sommerfeld_coefficient_mJ_per_K2_per_mol_of_atoms": 0.3, "density_g_per_cm3": 7.71, "volume_Å3_per_atom": 11.07, "magnetic_order": "ferrimagnetic", "kind_of_order_is_decided_in_this_method": true, "net_moment_μB_per_formula_unit": 1.0, "formation_energy_with_spin_orbit_eV_per_atom": -1.711, "band_gap_with_spin_orbit_eV": 0.0, "states_at_fermi_level_with_spin_orbit_per_eV_per_atom": 0.12, "dimensions_of_bonding": 3, "is_polar": true, "nearest_neighbours_Å": {"Cu–O": 1.96, "Ni–O": 1.98, "Pu–O": 2.0}, "neighbours": {"Cu": "6 O (2 at 1.96 and 4 at 2.00 Å) [CuO₆ octahedron, angles 80 to 99°]", "Ni": "6 O (2 at 1.98, 2 at 2.01 and 2 at 2.02 Å) [NiO₆ octahedron, angles 80 to 99°]", "Pu": "6 O (4 at 2.00 and 2 at 2.03 Å) [PuO₆ octahedron, angles 81 to 99°]", "O1": "1 Cu at 1.96 Å, 1 Ni at 1.98 Å and 1 Pu at 2.03 Å", "O2": "1 Pu at 2.00 Å, 1 Cu at 2.00 Å and 1 Ni at 2.01 Å", "O3": "1 Pu at 2.00 Å, 1 Cu at 2.00 Å and 1 Ni at 2.02 Å"}, "shortest_distances_of_other_pairs_Å": {"Cu–Ni": 3.02, "Ni–Pu": 3.03, "Cu–Pu": 3.05}, "lowest_mixture_of_other_formulas": [{"formula": "PuO2", "space_group": "Fm-3m", "share_of_atoms": 0.333, "formation_energy_eV_per_atom": -3.679, "structure_is_from": "the Materials Project"}, {"formula": "Cu3O4", "space_group": "P2_1/c", "share_of_atoms": 0.259, "formation_energy_eV_per_atom": -0.753, "structure_is_by_analogy": true}, {"formula": "Ni7O8", "space_group": "Fm-3m", "share_of_atoms": 0.238, "formation_energy_eV_per_atom": -1.166, "structure_is_from": "our own calculations"}, {"formula": "O2", "share_of_atoms": 0.169}], "energy_above_that_mixture_meV_per_atom": 61}, "notes_on_the_results": {"notes": ["The states at the Fermi level are averaged over about 0.1 eV. Its bands overlap so little that this average may be what gives it most of them, so they and the Sommerfeld coefficient are only rough.", "Through its 6 O, Cu shares edges with 1 Ni and 1 Pu, and corners with 4 Ni and 4 Pu. Through its 6 O, Ni shares edges with 1 Cu and 1 Pu, and corners with 4 Cu and 4 Pu. Through its 6 O, Pu shares edges with 1 Cu and 1 Ni, and corners with 4 Cu and 4 Ni.", "The formation energy is relative to fcc Cu, Ni's fitted energy, distorted δ-Pu (not its usual form, antiferromagnetic in r²SCAN, unlike the real metal) and O₂'s fitted energy.", "Occupations of the d shells' natural orbitals, out of 1 for each spin, with U = 2.4 eV on Ni: Ni, majority 0.99 × 2, 0.98, 0.95, 0.94 and minority 0.99 × 3, 0.19, 0.17.", "The electrons with a U may settle in several states, and this is the lowest that a search found in this cell.", "It has no gap, as the valence and conduction bands overlap, by at least 0.05 eV. r²SCAN puts the filled 5f levels of plutonium too high and the empty ones too low, which can close a gap, and then makes its magnetic order unreliable.", "With spin–orbit coupling it has no gap, as the valence and conduction bands, of both spins together, overlap by at least 0.09 eV. Without it there is none, as they overlap by at least 0.05 eV. The two overlaps come from different k-points, so a change in them needn't all be the coupling's.", "The crystal comes out as a metal with its U, which suits insulators: a U favours moments, and an order of charges or orbitals that would open a gap can be missed."]}, "run_times": {"relaxation_and_ground_state": ["The learned potential PET-OMat, first guess at the structure, which DFT may not use (18 atoms): 13 s on 4 vCPUs (AMD EPYC).", "r²SCAN+U single point, 30 runs (18 atoms): from 17 s (32 k-points, spin-polarised, light settings) to 5.0 min (128 k-points, spin-polarised, light settings) on 4 vCPUs, summing to 76 min.", "r²SCAN+U single point, 67 runs (spin-polarised): from 30 s (36 atoms, 75 k-points, light settings) to 13 min (36 atoms, 256 k-points) on 16 vCPUs, summing to 2.5 h.", "r²SCAN+U search for the lowest filling of the orbitals, 2 runs (18 atoms, 18 k-points, spin-polarised, light settings): 15 s to 3.4 min each on 4 vCPUs (AMD EPYC).", "r²SCAN+U relaxation, 7 runs (spin-polarised): from 2.9 min (18 atoms, 192 k-points, 8 steps) to 12 min (36 atoms, 54 k-points, 9 steps) on 16 vCPUs (Intel Xeon), summing to 41 min.", "r²SCAN+U single point with band energies, 4 runs (18 atoms, 512 k-points, spin-polarised): from 1.9 min (bands at 365 k-points) to 3.7 min (bands at 121 k-points) on 16 vCPUs, summing to 10 min.", "r²SCAN+U single point with density of states (18 atoms, 108 k-points, 864-point k-mesh for the density of states, spin-polarised): 78 s on 16 vCPUs (Intel Xeon).", "r²SCAN+U+SOC single point with density of states (18 atoms, 108 k-points, 864-point k-mesh for the density of states): 5.0 min on 16 vCPUs (Intel Xeon).", "r²SCAN+U+SOC single point with band energies (18 atoms, 108 k-points, bands at 16 k-points): 4.6 min on 16 vCPUs (Intel Xeon).", "Together these used 62 vCPU-hours."]}}